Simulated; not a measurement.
{"formula": "Fe6SnSi", "space_group": "P4/mmm", "property": "magnetic ground state among collinear orders", "method": {"name": "r²SCAN", "program": "dft", "known_error": "On metals of V to Ni other than oxides and halides in our tests, it told rightly whether a magnet has a net moment or is an antiferromagnet in 82 of 96, made strong magnets' net moments 14% too large on average, and gave moments to 13 of 22 that have no magnetic order. Its competing phases and elements may have used any of our builds. Put on one zero, their energies agreed within 0.13 meV per atom in nine of ten, but about one magnetic run in fifty ended in another state."}, "notes": ["The moments are spins alone, and a site's is that within a sphere whose radius is about 0.4 of its atom's shortest bond.", "A label such as Fe1 counts that element's sites, in the structure's order.", "The values with spin–orbit coupling rest on a further run, with no atom moved and the spins started along c. All the others leave it out.", "Moments that are too large can reverse the polarisation's sign, as they do in iron.", "r²SCAN puts the magnetic metals Cr, Fe and Co too low in energy beside many of their compounds, so one that has been made can seem unstable, most of all where that element is among its competing phases. r²SCAN puts grey tin, the reference for Sn, about 0.1 eV per atom too far below white tin, the metal (against the real difference in Mehl et al., arXiv:2010.07168). So a metal's formation energy can be about 0.1 eV too high for each Sn atom, as our fit to measured intermetallics also finds, with a wide scatter. That changes its energy above the hull only where elemental Sn is a competing phase.", "In our tests r²SCAN made most magnetic metals' net moments too large, a few by over half. A weak moment can be several times too large, and even a large one may not be real."], "caution": "Some of these results are doubtful; see the notes after them.", "structure": {"cell": {"a": 3.873, "c": 6.744}, "sites": [["Fe", "1a", 0, 0, 0], ["Fe", "1d", 0.5, 0.5, 0.5], ["Fe", "4i", 0, 0.5, 0.229], ["Sn", "1b", 0, 0, 0.5], ["Si", "1c", 0.5, 0.5, 0]], "relaxed_in": "r²SCAN", "starting_structure": "a calculated one from the Open Quantum Materials Database"}, "values": {"magnetic_order": "ferromagnetic", "kind_of_order_is_decided_in_this_method": true, "net_moment_μB_per_formula_unit": 15.13, "magnetisation_T": 1.74, "site_moments_μB": {"Fe1": 2.69, "Fe2": 2.76, "Fe3": 2.6, "Sn": -0.08, "Si": -0.09}, "spin_polarisation_at_fermi_level_percent": -45, "with_spin_orbit": {"sizes_of_spin_moments_μB": {"Fe": {"from": 2.57, "to": 2.74}}, "net_spin_moment_μB_per_formula_unit": 14.9}, "without_it_on_the_same_k_points": {"sizes_of_spin_moments_μB": {"Fe": {"from": 2.57, "to": 2.74}}, "net_spin_moment_μB_per_formula_unit": 14.91}, "list_of_orders": [{"order": "parallel spins", "energy_meV_per_magnetic_atom": 0}, {"order": "spins opposed in half of the Fe1–Fe3 pairs at 2.48 Å and none of the Fe2–Fe3 pairs at 2.67 Å", "energy_meV_per_magnetic_atom": 58}, {"order": "spins opposed in none of the Fe1–Fe3 pairs at 2.48 Å and half of the Fe2–Fe3 pairs at 2.67 Å", "energy_meV_per_magnetic_atom": 72}, {"order": "spins opposed in all of the Fe1–Fe3 pairs at 2.48 Å and none of the Fe2–Fe3 pairs at 2.67 Å", "energy_meV_per_magnetic_atom": 196}]}, "ground_state": {"method": "r²SCAN", "program": "dft", "energy_above_hull_meV_per_atom": 95}, "notes_on_the_results": {"notes": ["By their coarse meshes of k-points, the list's energies can be several meV off.", "The polarisation is averaged over about 0.1 eV, and is negative since it favours the minority spin.", "This is the lowest state found from 22 collinear starts. The list's distances and energies, per Fe, are from rougher runs with fewer k-points, on the structure relaxed from parallel spins. With the two compared states relaxed and with the full k-points, the best other state lies 43 meV per Fe higher. The best other state turns over less often than the simplest orders do, as with two layers up and two down, or unevenly, as with one spin in four. Against parallel spins, the lowest of the simplest lies at +136 meV per Fe with the full k-points. The list leaves out further states, from +99 up.", "The best other state, which lay at +58 meV per Fe in the rougher runs, has relaxed into a structure that differs from the ground state's by a strain of up to 3.1% and shifts of up to 0.10 Å. A start with parallel spins that is relaxed from there reaches no clearly lower form."]}}